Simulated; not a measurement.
{"formula": "BaLaAgTe3", "space_group": "Cmcm", "property": "surface energy and band edges", "of": {"face": "(0 1 1)", "termination": "Ag, with Te at 0.70 Å beneath it as cut"}, "method": {"name": "r²SCAN+rVV10 on a slab, with HSE06 for the band edges that are marked so", "program": "dft", "known_error": "In our tests on ten faces, ionisation energies were on average 0.4 eV off in HSE06 and 0.8 in r²SCAN, and up to 1.1 and 1.7 too low (MgO), and seven faces' affinities 0.3 and 0.4 eV off on average, and up to 0.9 and 1.2; the surface energy is untested."}, "notes": ["The band edges are the crystal's own, and leave out the face's states in the gap.", "The cut isn't flat, but goes round some atoms.", "The cut breaks 6.8 Ba–Te (3.57 to 4.03 Å), 2.3 Ag–Te (2.81 Å) and 2.3 La–Te (3.20 Å) bonds per nm², besides 4.5 Ag–La (3.77 Å) contacts, for the two new faces together.", "The slab is bare and stoichiometric. A learned potential (PET-OMat) chose its cut and starting positions, from which r²SCAN+rVV10 relaxed it, with its middle held. A reconstruction may have been missed.", "The remaining notes are on the crystal's structure and ground state.", "r²SCAN+rVV10 puts Cu's and Ag's filled d levels too high, so such a compound's gap is typically 0.6 to 1.1 eV too narrow, and can close.", "With spin–orbit coupling a gap in r²SCAN+rVV10 is usually too narrow, so it needn't be nearer the real one than the gap without."], "structure": {"cell": {"a": 4.611, "b": 15.068, "c": 11.797}, "sites": [["Ag", "4c", 0, 0.4708, 0.25], ["Ba", "4c", 0, 0.7529, 0.25], ["La", "4a", 0, 0, 0], ["Te", "4c", 0, 0.0816, 0.25], ["Te", "8f", 0, 0.357, 0.0612]], "relaxed_in": "r²SCAN+rVV10", "starting_structure": "a calculated one from the Alexandria database", "slab": {"atoms": 60, "thickness_A": 23.2, "surface_cell": {"a": 4.61, "b": 19.14, "gamma": 90.0}}}, "values": {"surface_energy_J_per_m2": 0.51, "ionisation_energy_eV": 5.39, "electron_affinity_eV": 4.11, "ionisation_energy_hse06_eV": 5.58, "electron_affinity_hse06_eV": 4.01, "gap_at_face_eV": 0.97, "filled_surface_states_above_valence_top_eV": 0.32, "tensile_surface_stress_averaged_over_directions_N_per_m": 0.7, "outer_atoms_move_out_from_slab_middle_A": {"Ag": -0.39}}, "ground_state": {"method": "r²SCAN+rVV10", "program": "dft", "energy_above_hull_meV_per_atom": 0, "magnetic_order": "none"}, "notes_on_the_results": {"notes": ["The values leave out spin–orbit coupling, which takes the crystal's gap from 1.29 to 1.07 eV, and can move both band edges."]}, "run_times": {"this_property": ["The learned potential PET-OMat, first guess at the structure, which DFT may not use (12 atoms): 10 s on 4 vCPUs (AMD EPYC).", "The learned potential PET-OMat, screening and relaxations of candidate slabs, 3 runs (at most 128 atoms): from 58 s (1 face) to 7.6 min (14 faces) on 16 vCPUs (AMD EPYC), summing to 9.8 min.", "r²SCAN+rVV10 relaxation in a fixed cell, 6 runs (cell with vacuum): from 27 s (24 atoms, 8 k-points, 5 steps) to 80 s (72 atoms, 4 k-points, 5 steps) on 16 vCPUs (AMD EPYC), summing to 4.9 min.", "r²SCAN+rVV10 single point, 7 runs (cell with vacuum): from 15 s (36 atoms, 3 k-points) to 51 s (72 atoms, 4 k-points) on 16 vCPUs (AMD EPYC), summing to 3.6 min.", "r²SCAN+rVV10 single point, 5 runs: from 18 s (12 atoms, 32 k-points) to 52 s (24 atoms, 10 k-points, cell with vacuum) on 4 vCPUs (AMD EPYC), summing to 2.5 min.", "r²SCAN+rVV10 single point with band energies, 3 runs (cell with vacuum): from 48 s (36 atoms, 10 k-points, bands at 18 k-points) to 2.6 min (72 atoms, 4 k-points, bands at 12 k-points) on 16 vCPUs (AMD EPYC), summing to 5.5 min.", "r²SCAN+rVV10 single point with band energies, 2 runs (12 atoms, bands at 1 k-point): 11 s (24 k-points) and 14 s (48 k-points) on 4 vCPUs (AMD EPYC).", "HSE06 single point (12 atoms, 48 k-points): 19 s on 32 vCPUs (AMD EPYC).", "HSE06 single point, 3 runs (cell with vacuum): from 67 s (24 atoms, 6 k-points) to 3.4 min (48 atoms, 4 k-points) on 16 vCPUs (AMD EPYC), summing to 6.0 min.", "Together these used 8.3 vCPU-hours.", "These runs were for 3 cuts of its faces together."]}}